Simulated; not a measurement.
{"formula": "SrMg9Pd3", "space_group": "C2/m", "property": "orbital make-up of the electronic states", "method": {"name": "r²SCAN, with Löwdin's projections of the states", "program": "our DFT code", "known_error": "In our tests on 61 crystals, our DFT code and VASP agreed within 0.05 eV on a centre and 1 point on a share nine times in ten, but another choice of orbitals often changes a share by 10 to 60% of itself, and typically moves a centre by 0.1 eV, or by 0.3 for an early metal's d and 0.7 for a metal's p."}, "notes": ["Our DFT code projects the states on free atoms' orbitals, made orthogonal by Löwdin's method, and our own script averages over energy, so counts and shares are approximate.", "A shell's centre is the mean energy of the middle 80% of its filled states, over all its element's atoms, and its marks are the means around their 10% and 90% points. Its count includes its share of the bonds, so a formally empty shell has one too.", "Energies are from the Fermi level, and states are counted down to −12 eV. A shell may have gaps between its marks, so its centre is a mean and needn't be a level. Weight in a distant band can pull a mark far out, and the centre too.", "Densities of states are of both spins, and are converged to about 5%, except beside narrow peaks and in dips. Those at the Fermi level are averaged over about 0.1 eV, so beside a steep edge they take in its tail.", "The empty d shell of Sr is projected on for the shares, and not for the counts.", "The d shell of Sr is wide enough to take in part of the neighbours' states, so its weight at the Fermi level can be too high."], "caution": "Some of these results are doubtful; see the notes after them.", "structure": {"cell": {"a": 5.644, "b": 14.15, "c": 7.286, "beta": 111.63}, "sites": [["Sr", "2a", 0, 0, 0], ["Mg", "2c", 0, 0, 0.5], ["Mg", "8j", 0.0931, 0.3848, 0.2178], ["Mg", "8j", 0.1624, 0.179, 0.3284], ["Pd", "2d", 0, 0.5, 0.5], ["Pd", "4e", 0.25, 0.25, 0]], "relaxed_in": "r²SCAN", "starting_structure": "a calculated one from the Alexandria database"}, "values": {"filled_shells": {"Pd 4d": {"electrons_per_atom": 9.7, "centre_eV": -3.07, "lower_mark_eV": -4.0, "upper_mark_eV": -2.0}}, "states_at_the_fermi_level_per_eV_per_atom": 0.42, "mean_states_per_eV_per_atom_in_ranges_from_the_fermi_level": {"−1.5 to 0 eV": 0.4, "−0.3 to 0 eV": 0.43, "0 to 0.3 eV": 0.46, "0 to 1.5 eV": 0.4}, "shares_at_the_fermi_level_percent": {"Sr 4d": 21, "Pd 4d": 7, "the rest": 72}, "states_at_the_fermi_level_per_eV_per_atom_of_its_element": {"Sr 4d": 1.12, "Pd 4d": 0.12}}, "ground_state": {"method": "r²SCAN", "program": "our DFT code", "energy_above_hull_meV_per_atom": 41, "magnetic_order": "none"}, "notes_on_the_results": {"notes": ["Within 1.5 eV of the Fermi level the density of states, per eV and atom and averaged over about 0.1 eV, is highest (0.47) at +0.25 eV. Within 1.5 eV of the Fermi level it is lowest (0.29) at +1.20 eV.", "The rest of the states lies in shells that aren't named, such as most elements' outer s, or in no orbital, as between the atoms. At the Fermi level it is so large that the named shells are a poor description. Most metals' empty p shells aren't projected on, so their neighbours' counts and shares take in part of that weight."]}, "run_times": {"this_property": ["Our DFT code, r²SCAN single point with density of states, 2 runs (13 atoms, 294 k-points, 1,960-point k-mesh for the density of states): 68 to 84 s each on 16 vCPUs (AMD EPYC).", "Of these, the runs added for the analysis of the shells (methods run: r²SCAN) used 18 vCPU-minutes.", "Of these, the runs added for the analysis of the Fermi level (methods run: r²SCAN) used 22 vCPU-minutes.", "A calculation may also rest on runs that weren't added for it."]}}